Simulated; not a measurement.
{"formula": "PdPt6Sb2", "space_group": "Immm", "property": "Mössbauer parameters", "of": {"nucleus": "121Sb"}, "method": {"name": "r²SCAN", "program": "dft", "known_error": "In our tests its isomer shifts missed 16 measured ones by 0.5 mm/s on average, and its quadrupole couplings missed 83 measured ones of various elements, three of them Sb's, by 10% in the median."}, "notes": ["The parameters are for atoms at rest. Velocities are for the γ ray of 37.13 keV. The coupling is eQVzz, for the ground level's tabulated quadrupole moment Q of −543 mb (Stone, IAEA, INDC(NDS)-0833, 2021).", "The isomer shift is against InSb, from the density at the nucleus by a straight line that is fitted to the measured shifts of 16 sites. In our tests that line put InSb itself at +0.47 mm/s, and not at zero. How well it ranks similar crystals hasn't been tested.", "Spin–orbit coupling is left out, which can move the gradients at and beside Pt and Sb. In our tests it moved some heavy elements' by next to nothing, and Bi's in Bi₂Se₃ by over half."], "values": {"sites": {"Sb": {"isomer_shift_mm_per_s": 1.37, "quadrupole_coupling_mm_per_s": 7.55, "Vzz_1e21_V_per_m2": -17.2, "asymmetry": 0.25, "Vzz_axis": "along a"}}}, "structure": {"cell": {"a": 4.106, "b": 5.716, "c": 13.359}, "sites": [["Pd", "2a", 0, 0, 0], ["Pt", "4i", 0, 0, 0.2104], ["Pt", "8l", 0, 0.2595, 0.3988], ["Sb", "4j", 0.5, 0, 0.3435]], "relaxed_in": "r²SCAN", "starting_structure": "a calculated one from the Alexandria database"}, "ground_state": {"method": "r²SCAN", "program": "dft", "energy_above_hull_meV_per_atom": 115, "magnetic_order": "none"}, "notes_on_the_results": {"notes": ["By Löwdin's projections, Sb's valence shell holds 1.62 s and 3.17 p electrons, of which the p orbital along the axis of Vzz holds 1.13 electrons, and the two across it 1.02 each on average. These counts move charge from anions to cations, so they compare only between sites with like neighbours, and to about 0.03 electron. In our tests an imbalance of under 0.2 electron followed the gradient poorly. In a few test crystals an s electron was worth about −19 mm/s of shift, and a p electron +1."]}, "run_times": {"this_property": ["r²SCAN single point with electric field gradients, 2 runs (9 atoms): 24 s (1,296 k-points) and 31 s (2,560 k-points) on 16 vCPUs (Intel Xeon).", "r²SCAN single point (9 atoms, 560 k-points): 93 s on 4 vCPUs (Intel Xeon).", "Together these used 21 vCPU-minutes."]}}